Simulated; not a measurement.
{"formula": "La2RuZn", "space_group": "P2_1/m", "property": "plasma frequency and Fermi velocity", "method": {"name": "r²SCAN", "program": "The DFT code and BoltzTraP2 26.3.1", "known_error": "In our tests on 28 metals, its plasma frequencies missed the measured ones by 13% in the median and were mostly too high, most of all in the magnets Fe and FeSn, at 1.7 and 2.6 times the measured."}, "notes": ["BoltzTraP2 interpolated the bands from 2047 irreducible k-points. The sums over the Fermi surface are at 300 K, without spin–orbit coupling. The plasma frequency is Drude's, unscreened. All electrons are taken to have one mean free path λ, which isn't calculated. Correlations that make electrons heavier are left out."], "values": {"plasma_frequency_eV": 2.94, "rms_fermi_velocity_1e5_m_per_s": 3.36, "resistivity_times_mean_free_path_1e-16_ohm_m2": 21.2, "lowest_plasma_frequency_eV": 2.54, "highest_plasma_frequency_eV": 3.37, "resistivity_times_mean_free_path_along_best_axis_1e-16_ohm_m2": 17.4, "resistivity_times_mean_free_path_along_worst_axis_1e-16_ohm_m2": 25.8}, "structure": {"cell": {"a": 6.233, "b": 4.042, "c": 8.605, "beta": 110.4}, "sites": [["La", "2e", 0.1842, 0.25, 0.4071], ["La", "2e", 0.7288, 0.25, 0.9524], ["Ru", "2e", 0.1105, 0.25, 0.7784], ["Zn", "2e", 0.6472, 0.25, 0.284]], "relaxed_in": "r²SCAN", "starting_structure": "a calculated one from the Open Quantum Materials Database"}, "ground_state": {"method": "r²SCAN", "program": "dft", "energy_above_hull_meV_per_atom": 68, "magnetic_order": "none"}, "notes_on_the_results": {"notes": ["The plasma frequency is 3.37 eV at 12° from the normal to the ab plane, 2.84 along b and 2.54 at 12° from a, with a root mean square of 2.94. On their own k-mesh, these sums have 0.74 states per eV and atom at the Fermi level.", "The resistivity times λ is 17.4 × 10⁻¹⁶ Ω m² at 2° from [101], 22.0 along b and 25.8 at 20° from a, with a harmonic mean of 21.2."]}, "run_times": {"this_property": ["r²SCAN single point with band energies, 8 runs (8 atoms, 240 k-points): from 14 s (bands at 112 k-points) to 38 s (bands at 1,023 k-points) on 16 vCPUs, summing to 3.2 min.", "BoltzTraP2, band interpolation and Boltzmann transport, 4 runs (8 atoms): from 3 s (5 bands, 112 irreducible k-points) to 19 s (6 bands, 2,047 irreducible k-points) on 4 vCPUs (AMD EPYC), summing to 31 s.", "Together these used 53 vCPU-minutes."]}}